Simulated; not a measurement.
{"formula": "NaNpP2O7", "space_group": "C2", "property": "magnetic ground state among collinear orders", "method": {"name": "r²SCAN", "program": "dft", "known_error": "On compounds of Ce, Yb and the actinides in our tests, it told rightly whether a magnet has a net moment or is an antiferromagnet in 29 of 41, and gave moments to 30 of 43 that have no magnetic order."}, "notes": ["The moments are spins alone, and a site's is that within a sphere whose radius is about 0.4 of its atom's shortest bond.", "The values with spin–orbit coupling rest on a further run, with no atom moved and the spins started along c. All the others leave it out. A small change in an actinide's spin doesn't show that the coupling matters little.", "A partly filled 5f shell has several states in r²SCAN, and a calculation can end in one that is up to 0.1 eV per atom above the lowest, with another gap and another ranking of the magnetic orders.", "The moments on neptunium are the spins alone, without the orbital moment, which opposes the spin and is usually as large or larger. The real moments on neptunium, and their order, may be quite different, or they may vanish.", "r²SCAN puts the filled 5f levels of neptunium too high and the empty ones too low, so the real gap may be much wider than r²SCAN's, as it was by 1.5 to 2 eV in our tests of three dioxides.", "With spin–orbit coupling a gap in r²SCAN is usually too narrow, so it needn't be nearer the real one than the gap without."], "caution": "Some of these results are doubtful; see the notes after them.", "values": {"magnetic_order": "ferromagnetic", "kind_of_order_is_decided_in_this_method": false, "net_moment_μB_per_formula_unit": 4.0, "magnetisation_T": 0.3, "site_moments_μB": {"Np": 3.44}, "with_spin_orbit": {"sizes_of_spin_moments_μB": {"Np": 3.31}, "net_spin_moment_μB_per_formula_unit": 3.88}, "without_it_on_the_same_k_points": {"sizes_of_spin_moments_μB": {"Np": 3.44}, "net_spin_moment_μB_per_formula_unit": 4.0}, "list_of_orders": [{"order": "parallel spins", "energy_meV_per_magnetic_atom": 0}, {"order": "spins opposed in none of the Np–Np pairs at 4.77 Å and half at 5.88 Å", "energy_meV_per_magnetic_atom": 0.3}, {"order": "spins opposed in none of the Np–Np pairs at 4.77 Å and all at 5.88 Å", "energy_meV_per_magnetic_atom": 0.5}, {"order": "spins opposed in all of the Np–Np pairs at 4.77 Å and none at 5.88 Å", "energy_meV_per_magnetic_atom": 0.6}]}, "structure": {"cell": {"a": 7.037, "b": 9.415, "c": 4.767, "beta": 101.94}, "sites": [["Na", "2a", 0, 0, 0], ["Np", "2a", 0, 0.617, 0], ["P", "4c", 0.2037, 0.2959, 0.4224], ["O", "2b", 0, 0.2518, 0.5], ["O", "4c", 0.1517, 0.8097, 0.2942], ["O", "4c", 0.1821, 0.4344, 0.2567], ["O", "4c", 0.2456, 0.1695, 0.244]], "relaxed_in": "r²SCAN", "starting_structure": "a calculated one from the Alexandria database"}, "ground_state": {"method": "r²SCAN", "program": "dft", "energy_above_hull_meV_per_atom": 61}, "notes_on_the_results": {"notes": ["By their coarse meshes of k-points, the list's energies can be several meV off.", "The lowest orders that were compared lie within 1 meV per magnetic atom of each other, so in this method the crystal would order only below about 10 K, if at all, unless other pairs of spins couple more strongly.", "The magnetic order is undecided, since the lowest states are too close to rank with confidence. One of them has opposed spins and no net moment, and the values are for another.", "This is the lowest state found from six collinear starts. The list's distances and energies, per Np, are from rougher runs with fewer k-points, on the structure relaxed from parallel spins. With the full k-points, and relaxed only where that promised a gain, the best other state lies 0.1 meV per Np higher. The gap depends on the order: in r²SCAN and on the same k-points, another state, with opposed spins and no net moment, has a gap that is 0.07 eV wider. In the rougher runs, an opposed order at +0.7 meV per Np has a gap in r²SCAN that is 0.12 eV wider than parallel spins'. The list leaves out further states, from +0.7 up.", "A run with spin–orbit coupling can settle in several states, so it was started both afresh and from the saved density of a run without the coupling. The start from the density gives the values with the coupling, since it ended 29 meV per Np atom below the fresh start, which had a gap of 1.59 eV. These starts can't rule out a still lower state. Each run that read the density was on the DFT code, and its time includes a repeat of the run that saved it."]}}